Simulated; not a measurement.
{"formula": "Sc4CuAu3", "space_group": "R-3m", "property": "plasma frequency and Fermi velocity", "method": {"name": "r²SCAN", "program": "The DFT code and BoltzTraP2 26.3.1", "known_error": "In our tests on 28 metals, its plasma frequencies missed the measured ones by 13% in the median and were mostly too high, most of all in the magnets Fe and FeSn, at 1.7 and 2.6 times the measured."}, "notes": ["BoltzTraP2 interpolated the bands from 1030 irreducible k-points. The sums over the Fermi surface are at 300 K, without spin–orbit coupling. The plasma frequency is Drude's, unscreened. All electrons are taken to have one mean free path λ, which isn't calculated. Correlations that make electrons heavier are left out."], "structure": {"cell": {"a": 4.734, "c": 23.322}, "sites": [["Sc", "6c", 0, 0, 0.1237], ["Sc", "6c", 0, 0, 0.3743], ["Cu", "3a", 0, 0, 0], ["Au", "3b", 0, 0, 0.5], ["Au", "6c", 0, 0, 0.2543]], "relaxed_in": "r²SCAN", "starting_structure": "a calculated one from the Alexandria database"}, "values": {"plasma_frequency_eV": 4.66, "rms_fermi_velocity_1e5_m_per_s": 5.08, "resistivity_times_mean_free_path_1e-16_ohm_m2": 11.9, "lowest_plasma_frequency_eV": 4.46, "highest_plasma_frequency_eV": 4.76, "resistivity_times_mean_free_path_along_best_axis_1e-16_ohm_m2": 11.6, "resistivity_times_mean_free_path_along_worst_axis_1e-16_ohm_m2": 12.6}, "ground_state": {"method": "r²SCAN", "program": "dft", "energy_above_hull_meV_per_atom": 6, "magnetic_order": "none"}, "notes_on_the_results": {"notes": ["The plasma frequency is 4.76 eV in the ab plane and 4.46 along c, with a root mean square of 4.66. On their own k-mesh, these sums have 0.61 states per eV and atom at the Fermi level.", "The resistivity times λ is 11.6 × 10⁻¹⁶ Ω m² in the ab plane and 12.6 along c, with a harmonic mean of 11.9."]}, "run_times": {"this_property": ["r²SCAN single point with band energies, 2 runs (8 atoms, 338 k-points): 14 s (bands at 58 k-points) and 24 s (bands at 144 k-points) on 4 vCPUs (AMD EPYC).", "r²SCAN single point with band energies, 5 runs (8 atoms, 338 k-points): from 13 s (bands at 320 k-points) to 21 s (bands at 1,030 k-points) on 16 vCPUs (AMD EPYC), summing to 79 s.", "BoltzTraP2, band interpolation and Boltzmann transport, 4 runs (8 atoms, 6 bands): from 5 s (58 irreducible k-points) to 11 s (1,030 irreducible k-points) on 4 vCPUs (Intel Xeon), summing to 30 s.", "Together these used 26 vCPU-minutes."]}}